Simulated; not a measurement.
{"formula": "TbHg3", "space_group": "P6_3/mmc", "property": "optical response and colour of a metal", "method": {"name": "r²SCAN", "program": "our DFT code", "known_error": "In our tests on 21 metals, its reflectance near 633 nm missed the measured one by 4 percentage points in the median, but by 19 to 28 in copper, TiN and AuAl₂, and in an earlier test by 38 in VN."}, "notes": ["The spectrum is that of independent particles, without local fields or spin–orbit coupling. The free electrons' damping isn't calculated, but taken as 0.1 eV. The transitions between bands are smeared by 0.1 eV, and their lifetimes, which would smooth peaks and dips, are left out.", "A reflectance is a flat surface's at normal incidence, and the colour is that of its mirror reflection in daylight. They and ε are means over polarisations. The film is free-standing and has that mean ε, and the sunlight is AM1.5G. The sphere is far smaller than the wavelength, and a value for a range is a mean over photon energy.", "The lowest plasmon is taken as the first energy at which ε₁ rises through zero with an ε₂ under 2, or under 5 if that zero is sharp. The strongest peak of energy loss can lie far higher. Over 8 eV ε₁ often grazes zero, so the plasmon can be many eV wide, and another zero could have counted. Its energy hasn't been tested against measurement.", "The remaining notes are on the crystal's structure and ground state.", "The ground state's values with spin–orbit coupling are our DFT code's without it, plus the changes that VASP finds in r²SCAN, since our DFT code can't add it with our PAW files that hold 4f electrons in the core."], "structure": {"cell": {"a": 6.611, "c": 4.935}, "sites": [["Tb", "2c", "1/3", "2/3", 0.25], ["Hg", "6h", 0.8344, 0.6688, 0.25]], "relaxed_in": "r²SCAN", "starting_structure": "a calculated one from the Materials Project"}, "values": {"unscreened_plasma_energy_of_free_electrons_eV": 5.07, "polarisation_of_plasmon_and_onset": "none, as they are those of the mean ε", "lowest_plasmon_eV": 9.34, "interband_onset_eV": null, "reflectance_percent": {"450 nm": 58, "550 nm": 62, "633 nm": 71, "650 nm": 72}, "permittivity_at_633_nm": {"ε1": -13, "ε2": 14}, "interband_ε2": {"0.5 eV": 105, "0.75 eV": 63, "1 eV": 49, "1.25 eV": 34, "1.5 eV": 27, "2 eV": 13, "3 eV": 11, "5 eV": 5.2}, "plasmonic_quality_−ε1/ε2_at_633_nm": 0.95, "colour_CIELAB": {"L*": 84, "a*": 4, "b*": 5, "C*": 6}, "sunlight_absorbed_by_an_opaque_piece_percent": 29, "daylight_through_a_10_nm_film_percent": 30, "width_of_hyperbolic_range_eV": 0.0, "absorption_of_a_small_sphere_in_water_um2_per_um3": {"400 to 700 nm": 20, "700 to 1350 nm": 3.3}, "mean_interband_ε2_from_800_to_2500_nm": 50}, "ground_state": {"method": "r²SCAN", "program": "our DFT code", "energy_above_hull_meV_per_atom": 0, "magnetic_order_without_4f_moments": "none"}, "notes_on_the_results": {"notes": ["Our DFT code found the electrons' ground state again for the spectrum, with its own PAW datasets, at the structure that an earlier build had relaxed. The spectrum's ε₁ includes, at each photon energy, the part from the empty bands above those that are summed, and from the atoms' cores where their datasets allow that.", "The free electrons' plasma energy is 5.07 eV (5.1 across c and 5.0 along c). With the transitions between bands, the lowest plasmon lies at 9.34 eV, where the mean ε₁ rises through zero and ε₂, with the free electrons' part, is 1.9.", "The mean ε₂ of the transitions between bands is already over 1 at 0.3 eV, the lowest energy that is looked at, so no onset is given. A clear window, in which it stays under 1 just above the plasmon, is looked for only where the plasmon lies under 5 eV.", "At 633 nm, by axis, ε is −15 + 13i across c and −9.1 + 16i along c. Depending on the polarisation, it reflects 74% across c and 64% along c, a contrast of 11 points by the unrounded values.", "The absorption of a small sphere of it in water has no strong, clear peak between 0.5 and 5 eV, but rises to 100 μm² per μm³ by 5 eV. The sphere's plasmon needs ε₁ near −3.5 and a small ε₂.", "The 4f electrons of Tb are held in the core, so their absorption is missing.", "ε₁ only grazes zero at the plasmon of 9.34 eV, so a small change in ε₁ would remove that crossing. At energies just above the plasmon it stays under 0.01, and it turns negative again at 9.40 eV. Its widest positive stretch after that is from 11.71 eV to the spectrum's end, at 23.01 eV.", "The remaining notes are on the crystal's structure and ground state.", "Tb is calculated as trivalent, with its 4f electrons held in the core, so their moment and levels are left out. For the structure and ground state, its PAW file is pslibrary's, regenerated with an added f projector that was set by agreement with VASP."]}, "run_times": {"this_property": ["Our DFT code, r²SCAN single point with independent-particle optics (8 atoms, 441 k-points, 66 empty bands, k·p interpolation between the k-points): 16 s on 16 vCPUs (Intel Xeon)."]}}